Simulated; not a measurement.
{"formula": "LiSr4B3N6", "space_group": "Im-3m", "property": "Bader charges", "method": {"name": "r²SCAN, with Bader's analysis of the density", "program": "our DFT code", "known_error": "In our tests on over 100 crystals, our DFT code's and VASP's mean charges of an element differed by 0.01 e in the median, and by about 0.3 e at most, in perchlorates, where our DFT code's match a calculation with all the electrons."}, "notes": ["A Bader charge is not an oxidation state: in a salt it's usually smaller, and in an alloy it also counts how the atoms share the space.", "Our own script averages the atoms' charges, and gives any maximum of the density on a bond between two like atoms of a non-metal or metalloid to those atoms.", "The remaining notes are on the crystal's structure and ground state.", "The gap in r²SCAN is typically 20 to 30% too narrow, by our tests."], "values": {"mean_charges_e": {"Li": 0.91, "Sr": 1.54, "B": 2.08, "N": -2.22}, "mean_basin_volumes_Å3": {"Li": 3.5, "Sr": 17.4, "B": 3.7, "N": 20.4}}, "structure": {"cell": {"a": 7.445}, "sites": [["Li", "2a", 0, 0, 0], ["Sr", "8c", 0.25, 0.25, 0.25], ["B", "6b", 0, 0.5, 0.5], ["N", "12e", 0.3198, 0, 0]], "relaxed_in": "r²SCAN", "starting_structure": "a measured one from the Crystallography Open Database"}, "ground_state": {"method": "r²SCAN", "program": "our DFT code", "energy_above_hull_meV_per_atom": 0, "magnetic_order": "none"}, "run_times": {"this_property": ["Our DFT code, r²SCAN single point with Bader charges (14 atoms, 6×6×6 k-mesh): 8 s on 4 vCPUs (AMD EPYC)."]}}